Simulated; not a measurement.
{"formula": "La3Cu3Al", "space_group": "Cmcm", "property": "Bader charges", "method": {"name": "r²SCAN, with Bader's analysis of the density", "program": "our DFT code", "known_error": "In our tests on over 100 crystals, our DFT code's and VASP's mean charges of an element differed by 0.01 e in the median, and by about 0.3 e at most, in perchlorates, where our DFT code's match a calculation with all the electrons."}, "notes": ["Sites are numbered by element in the order of the structure's list, and are given only where an element's atoms differ by 0.05 e or more.", "A Bader charge is not an oxidation state: in a salt it's usually smaller, and in an alloy it also counts how the atoms share the space.", "Our own script averages the atoms' charges, and gives any maximum of the density on a bond between two like atoms of a non-metal or metalloid to those atoms.", "Electrons between the atoms, as in an electride, count as an atom's unless the density has a maximum there."], "values": {"mean_charges_e": {"La": 1.13, "Cu": -1.11, "Al": -0.09}, "charges_of_unlike_sites_e": {"La1": 1.18, "La2": 1.11}, "mean_basin_volumes_Å3": {"La": 25.2, "Cu": 21.7, "Al": 20.8}}, "structure": {"cell": {"a": 4.347, "b": 10.684, "c": 13.91}, "sites": [["La", "4c", 0, 0.0039, 0.25], ["La", "8f", 0, 0.2878, 0.1022], ["Cu", "4c", 0, 0.6982, 0.25], ["Cu", "8f", 0, 0.43, 0.5877], ["Al", "4a", 0, 0, 0]], "relaxed_in": "r²SCAN", "starting_structure": "a calculated one from the Alexandria database"}, "ground_state": {"method": "r²SCAN", "program": "our DFT code", "energy_above_hull_meV_per_atom": 2, "magnetic_order": "none"}, "run_times": {"this_property": ["Our DFT code, r²SCAN single point with Bader charges (14 atoms, 288 k-points): 12 s on 16 vCPUs (AMD EPYC)."]}}